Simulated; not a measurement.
{"material": "amorphous Ta₀.₆Sm₀.₄O₂.₁ on GaN", "family": "amorphous insulators on GaN and silicon carbide", "design": {"channel": "GaN", "host": "Ta", "guest": "Sm", "share": 0.4, "nitrogen": 0}, "what": "one cell of amorphous Ta₀.₆Sm₀.₄O₂.₁", "formula": "Sm12Ta18O63", "method": "Quenched from the melt with the learned potential PET-MAD, which also gave the vibrations, and relaxed with its cell in r²SCAN (our DFT code). The gap with vibrations is from one snapshot, so its difference from the gap at rest is noisy. A gap is at Γ. It passes over one filled level for every 20 anions, and up to as many empty ones that are spread over fewer than ten atoms. The optical permittivity is from r²SCAN in VASP.", "check_against_measurements": {"summary": "Barriers for holes were compared with 18 photoemission values from three groups, mostly of simple oxides on GaN. A change of insulator within one group's values was 0.63 eV off, against 1.03 eV for predicting no change, but among the metal oxides alone it was hardly better than predicting no change. Barriers for electrons failed the same check (1.6 eV off, no better than no change), and oxynitrides, the interface's own dipole and the other properties are unchecked.", "properties": {"barrier for holes": {"bar": "missed, with an error in a change of 0.63 eV, where 0.5 was allowed and predicting no change gives 1.03", "least_change_taken_as_resolved": "0.65 eV"}}, "failed": {"barrier for electrons": "an error in a change of 1.63 eV, against a bar of 0.50 and 1.60 for predicting no change"}}, "known_limit": "Against 12 measured cases on GaN and SiC, ten of this method's conduction edges were within about 0.8 eV, as often high as low. MgO's was about 3 eV too low, and that of an oxide of Al and Ti 1.5 eV too high. So a change in the barrier for electrons between insulators was no better than predicting none. Where our DFT code holds a lanthanide's 4f shell in the core, it uses pslibrary's PAW files with an added f projector. That projector was set by agreement with VASP, so a repeat in VASP isn't wholly independent.", "caveats": ["The learned potential treated Sm as Y. DFT has Sm with its 4f shell in the core, so the edges leave out any 4f levels.", "By our own rule, a cell is partly crystallised if its cations' strongest Bragg peak is over half a perfect crystal's. Glassy ones have 0.15 to 0.4 of it, and some lie between.", "The hybrid's gaps of these glasses can miss those of real films by about 2 eV either way. Silica's is 9.9 eV against a measured 8.9 (Afanas'ev and Stesmans, 2000), and MgO's barriers on GaN are 2.3 eV for holes and 0.1 for electrons, against a measured 1.2 and 2.8 (Supardan and colleagues, 2019)."], "quench_ps": 14.4, "partly_crystallised": false, "density_g_cm3": 7.849, "optical_permittivity_zz": 4.149, "gap_ev": {"r2scan": 4.197, "hse06": 5.301, "dielectric_dependent_pbe0": 5.984, "dielectric_dependent_pbe0_with_vibrations": 5.649}, "cations": {"Sm": {"anions_around": 7.583, "median_bond_angstrom": 2.41}, "Ta": {"anions_around": 5.944, "median_bond_angstrom": 1.986}}, "largest_force_left_ev_angstrom": 0.059, "structure_from_learned_potential": {"lattice_angstrom": [[10.777, 0.0, 0.0], [0.0, 10.777, 0.0], [0.0, 0.0, 10.777]], "sites_fractional": [["Ta", 0.2057, 0.751, 0.2216], ["Sm", 0.7361, 0.9771, 0.9814], ["O", 0.0644, 0.6414, 0.2003], ["Sm", 0.4874, 0.1296, 0.1486], ["O", 0.8492, 0.8918, 0.5797], ["O", 0.9524, 0.3624, 0.3221], ["O", 0.0971, 0.1646, 0.8003], ["Ta", 0.9376, 0.2511, 0.4452], ["O", 0.6356, 0.909, 0.489], ["O", 0.3039, 0.9625, 0.8616], ["O", 0.8695, 0.9524, 0.1522], ["O", 0.316, 0.2242, 0.9872], ["Sm", 0.7325, 0.5316, 0.6704], ["O", 0.0655, 0.7969, 0.5584], ["O", 0.3046, 0.8702, 0.0993], ["O", 0.2242, 0.6818, 0.382], ["O", 0.9984, 0.5765, 0.4613], ["O", 0.7467, 0.641, 0.4634], ["O", 0.3482, 0.6606, 0.1728], ["O", 0.3586, 0.4457, 0.8581], ["Sm", 0.5028, 0.7197, 0.5089], ["O", 0.3501, 0.1502, 0.4975], ["Ta", 0.697, 0.8819, 0.6675], ["O", 0.5498, 0.0752, 0.3362], ["Ta", 0.6775, 0.5944, 0.27], ["O", 0.5146, 0.5989, 0.3522], ["Ta", 0.2649, 0.236, 0.3708], ["O", 0.8773, 0.1087, 0.3624], ["O", 0.2187, 0.4711, 0.0673], ["O", 0.0529, 0.8446, 0.8406], ["Sm", 0.1805, 0.5321, 0.5194], ["Ta", 0.0368, 0.3227, 0.7258], ["Ta", 0.6026, 0.3399, 0.4482], ["Ta", 0.8906, 0.6968, 0.8583], ["O", 0.7804, 0.3241, 0.5171], ["O", 0.8325, 0.7691, 0.0154], ["Ta", 0.9095, 0.7556, 0.1749], ["O", 0.7601, 0.5918, 0.8602], ["O", 0.4626, 0.3123, 0.3398], ["Ta", 0.4676, 0.0092, 0.8186], ["Ta", 0.1941, 0.5295, 0.9053], ["Ta", 0.1852, 0.8693, 0.9553], ["O", 0.848, 0.5867, 0.1979], ["O", 0.5808, 0.5834, 0.1238], ["O", 0.6622, 0.0355, 0.7527], ["Sm", 0.0444, 0.0427, 0.2239], ["O", 0.8024, 0.1679, 0.9079], ["O", 0.628, 0.7208, 0.6718], ["O", 0.8094, 0.8624, 0.8099], ["O", 0.023, 0.5983, 0.9302], ["O", 0.6999, 0.1656, 0.1383], ["Ta", 0.2292, 0.8415, 0.5002], ["Ta", 0.7124, 0.2809, 0.0096], ["O", 0.2469, 0.4109, 0.3565], ["O", 0.3981, 0.8882, 0.4311], ["O", 0.1718, 0.901, 0.3271], ["O", 0.523, 0.3314, 0.0573], ["O", 0.5938, 0.1825, 0.5485], ["O", 0.9354, 0.1658, 0.631], ["Sm", 0.7453, 0.2139, 0.7038], ["O", 0.5394, 0.1191, 0.9465], ["Ta", 0.4867, 0.0373, 0.4918], ["Ta", 0.1453, 0.2043, 0.9756], ["O", 0.4194, 0.1835, 0.7585], ["O", 0.2495, 0.6976, 0.9204], ["O", 0.1051, 0.1665, 0.3907], ["O", 0.8938, 0.6622, 0.677], ["O", 0.2083, 0.9775, 0.6021], ["O", 0.1163, 0.035, 0.0111], ["O", 0.588, 0.9455, 0.1317], ["O", 0.8296, 0.3894, 0.0514], ["O", 0.8774, 0.3823, 0.7404], ["Ta", 0.4529, 0.3019, 0.8826], ["Sm", 0.7274, 0.9721, 0.3004], ["Sm", 0.4978, 0.7756, 0.0782], ["O", 0.9209, 0.8151, 0.3454], ["O", 0.0799, 0.363, 0.9096], ["O", 0.5631, 0.457, 0.5647], ["O", 0.0772, 0.3407, 0.553], ["O", 0.147, 0.4784, 0.7271], ["O", 0.4824, 0.9401, 0.6546], ["O", 0.0734, 0.8342, 0.1067], ["Sm", 0.0016, 0.4441, 0.1446], ["Sm", 0.4093, 0.4722, 0.1994], ["O", 0.3147, 0.7075, 0.5886], ["Sm", 0.0246, 0.976, 0.6793], ["O", 0.7121, 0.769, 0.2416], ["Ta", 0.9098, 0.7146, 0.4969], ["O", 0.2945, 0.1548, 0.2262], ["O", 0.6849, 0.4174, 0.3124], ["O", 0.625, 0.338, 0.8356], ["O", 0.0619, 0.236, 0.125], ["O", 0.5463, 0.8726, 0.8989]]}, "structure_after_r2scan": {"lattice_angstrom": [[10.75, 0.034, -0.052], [0.034, 10.873, 0.038], [-0.052, 0.038, 10.987]], "sites_fractional": [["Ta", 0.2187, 0.7546, 0.2246], ["Sm", 0.7458, 0.9854, 0.9776], ["O", 0.0715, 0.6487, 0.2121], ["Sm", 0.4822, 0.1228, 0.1465], ["O", 0.8411, 0.8867, 0.5799], ["O", 0.9609, 0.3634, 0.3229], ["O", 0.0927, 0.1672, 0.7992], ["Ta", 0.937, 0.256, 0.4469], ["O", 0.6337, 0.913, 0.4943], ["O", 0.3102, 0.9648, 0.8632], ["O", 0.8849, 0.9474, 0.1587], ["O", 0.3156, 0.2235, 0.9849], ["Sm", 0.7203, 0.5376, 0.6787], ["O", 0.0579, 0.8065, 0.5394], ["O", 0.3145, 0.8703, 0.1007], ["O", 0.2462, 0.6835, 0.3819], ["O", 0.9982, 0.5843, 0.4607], ["O", 0.7416, 0.6324, 0.4698], ["O", 0.3584, 0.6583, 0.1804], ["O", 0.3568, 0.4458, 0.861], ["Sm", 0.5103, 0.7171, 0.4782], ["O", 0.3493, 0.1499, 0.5024], ["Ta", 0.6884, 0.8843, 0.6685], ["O", 0.5389, 0.0539, 0.3295], ["Ta", 0.6775, 0.5814, 0.2692], ["O", 0.5203, 0.5283, 0.3723], ["Ta", 0.2705, 0.2325, 0.3721], ["O", 0.8832, 0.112, 0.365], ["O", 0.2144, 0.4749, 0.0635], ["O", 0.0573, 0.8474, 0.8443], ["Sm", 0.1857, 0.5316, 0.5199], ["Ta", 0.0307, 0.3258, 0.7255], ["Ta", 0.599, 0.3518, 0.4348], ["Ta", 0.8919, 0.7022, 0.8571], ["O", 0.7793, 0.3259, 0.5041], ["O", 0.8438, 0.7732, 0.0191], ["Ta", 0.9297, 0.7664, 0.1711], ["O", 0.7569, 0.6055, 0.8665], ["O", 0.4649, 0.2903, 0.3273], ["Ta", 0.4725, 0.0129, 0.8177], ["Ta", 0.192, 0.531, 0.9021], ["Ta", 0.1935, 0.8694, 0.9537], ["O", 0.8392, 0.6115, 0.2002], ["O", 0.5848, 0.568, 0.1267], ["O", 0.6668, 0.0398, 0.7514], ["Sm", 0.0578, 0.0572, 0.2274], ["O", 0.8024, 0.1812, 0.9066], ["O", 0.6159, 0.7271, 0.6659], ["O", 0.8104, 0.8617, 0.8063], ["O", 0.0227, 0.6006, 0.9305], ["O", 0.7042, 0.1659, 0.1353], ["Ta", 0.2313, 0.8408, 0.5054], ["Ta", 0.7122, 0.2852, 0.0121], ["O", 0.2495, 0.405, 0.3572], ["O", 0.392, 0.8929, 0.4344], ["O", 0.1699, 0.8957, 0.326], ["O", 0.5221, 0.326, 0.0568], ["O", 0.596, 0.1825, 0.5223], ["O", 0.9301, 0.1762, 0.6312], ["Sm", 0.7262, 0.2285, 0.6944], ["O", 0.5426, 0.1201, 0.9439], ["Ta", 0.4885, 0.0394, 0.4899], ["Ta", 0.1438, 0.2042, 0.9694], ["O", 0.4303, 0.1898, 0.7567], ["O", 0.2508, 0.6978, 0.9189], ["O", 0.11, 0.1709, 0.4018], ["O", 0.8976, 0.6654, 0.6804], ["O", 0.2109, 0.9715, 0.6098], ["O", 0.1215, 0.0354, 0.0076], ["O", 0.61, 0.9414, 0.1276], ["O", 0.8226, 0.3999, 0.0549], ["O", 0.8727, 0.3891, 0.7388], ["Ta", 0.453, 0.303, 0.8837], ["Sm", 0.731, 0.9681, 0.306], ["Sm", 0.511, 0.7695, 0.0822], ["O", 0.886, 0.8026, 0.3403], ["O", 0.0803, 0.3642, 0.9043], ["O", 0.5693, 0.4255, 0.5856], ["O", 0.0707, 0.3468, 0.5561], ["O", 0.1436, 0.4813, 0.7292], ["O", 0.4848, 0.9513, 0.6546], ["O", 0.0887, 0.8293, 0.1001], ["Sm", 0.0021, 0.4496, 0.1441], ["Sm", 0.4029, 0.4581, 0.1936], ["O", 0.3127, 0.7112, 0.5919], ["Sm", 0.0188, 0.9791, 0.6776], ["O", 0.6124, 0.7479, 0.2866], ["Ta", 0.9022, 0.7147, 0.5004], ["O", 0.2805, 0.1479, 0.2281], ["O", 0.6986, 0.4062, 0.3013], ["O", 0.6231, 0.3486, 0.8457], ["O", 0.0605, 0.2407, 0.1143], ["O", 0.5555, 0.8783, 0.8938]]}, "run_times": ["r²SCAN and HSE06 on the channel's crystal in our DFT code (4 atoms): 11 s on 16 vCPUs (Intel Xeon).", "melt, quench and vibrations of the glass with PET-MAD, 6 runs (93 atoms): 1,441 to 2,507 s each on 4 vCPUs (AMD EPYC).", "r²SCAN relaxation of the glass in our DFT code, 6 runs (93 atoms): 214 to 911 s each on 16 vCPUs (Intel Xeon).", "levels of the glass in our DFT code, once with HSE06 and twice with dielectric-dependent PBE0, 6 runs (93 atoms): 222 to 548 s each on 16 vCPUs (AMD EPYC, Intel Xeon).", "melt and quench of the insulator on the channel with PET-MAD, 10 runs (276 atoms): 1,202 to 2,524 s each on 16 vCPUs (AMD EPYC).", "r²SCAN relaxation of the stack in our DFT code, 10 runs (366 atoms): 435 to 1,155 s each on 16 vCPUs (Intel Xeon)."]}